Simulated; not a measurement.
{"formula": "SrCaGa2N2", "space_group": "P4mm", "property": "surface energy and work function", "of": {"face": "(1 1 0)", "termination": "SrCaGa2N2, with SrCaGa2N2 at 2.61 Å beneath it as cut"}, "method": {"name": "r²SCAN on a slab", "program": "dft", "known_error": "In our r²SCAN tests, work functions were 0.2 eV too low on average and up to 0.7 (37 faces of 16 crystals), and five elements' mean surface energies within 21% of measurement; compounds' are untested."}, "notes": ["The surface stress is rough: in our test on one face of a metal, it went from 0.8 to 1.9 N/m with the mesh and the thickness.", "The cut breaks 5.0 Ca–N (2.62 Å), 5.0 Sr–Ga (3.31 Å) and 5.0 Sr–N (2.62 Å) bonds per nm², for the two new faces together.", "The slab is bare and stoichiometric. A learned potential (PET-OMat) chose its cut and starting positions, from which r²SCAN relaxed it. A reconstruction may have been missed, and no other thickness was tried."], "values": {"surface_energy_J_per_m2": 0.52, "work_function_eV": 3.05, "tensile_surface_stress_averaged_over_directions_N_per_m": 1.3, "outer_atoms_move_out_from_slab_middle_A": {"Sr": 0.15, "Ca": -0.2, "Ga": {"least": -0.06, "greatest": 0.07}, "N": {"least": -0.2, "greatest": 0.01}}}, "structure": {"cell": {"a": 3.691, "c": 7.627}, "sites": [["Sr", "1a", 0, 0, 0], ["Ca", "1b", 0.5, 0.5, 0.3066], ["Ga", "1a", 0, 0, 0.5709], ["Ga", "1b", 0.5, 0.5, 0.7326], ["N", "1a", 0, 0, 0.3299], ["N", "1b", 0.5, 0.5, 0.9745]], "relaxed_in": "r²SCAN", "starting_structure": "a calculated one from the Open Quantum Materials Database", "slab": {"atoms": 30, "thickness_A": 13.0, "surface_cell": {"a": 5.22, "b": 7.63, "gamma": 90.0}}}, "ground_state": {"method": "r²SCAN", "program": "dft", "energy_above_hull_meV_per_atom": 50, "magnetic_order": "none"}, "run_times": {"this_property": ["The learned potential PET-OMat, first guess at the structure, which DFT may not use (6 atoms): 10 s on 4 vCPUs (AMD EPYC).", "The learned potential PET-OMat, screening and relaxations of candidate slabs, 3 runs (at most 112 atoms): from 48 s (1 face) to 4.3 min (14 faces) on 16 vCPUs (AMD EPYC), summing to 6.8 min.", "r²SCAN relaxation in a fixed cell, 4 runs (cell with vacuum): from 17 s (12 atoms, 100 k-points, 5 steps) to 83 s (48 atoms, 25 k-points, 6 steps) on 16 vCPUs, summing to 3.1 min.", "r²SCAN single point, 4 runs: from 16 s (12 atoms, 1,152 k-points) to 93 s (48 atoms, 64 k-points, cell with vacuum) on 16 vCPUs (AMD EPYC), summing to 3.7 min.", "r²SCAN single point, 3 runs: from 33 s (6 atoms, 2,025 k-points) to 2.1 min (6 atoms, 2,200 k-points) on 4 vCPUs (Intel Xeon), summing to 3.5 min.", "Together these used 3.9 vCPU-hours.", "These runs were for 4 cuts of its faces together."]}}